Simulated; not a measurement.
{"formula": "Na2CuAlP2", "space_group": "Ibam", "property": "orbital make-up of the electronic states", "method": {"name": "r²SCAN, with Löwdin's projections of the states", "program": "our DFT code", "known_error": "In our tests on 61 crystals, our DFT code and VASP agreed within 0.05 eV on a centre and 1 point on a share nine times in ten, but another choice of orbitals often changes a share by 10 to 60% of itself, and typically moves a centre by 0.1 eV, or by 0.3 for an early metal's d and 0.7 for a metal's p."}, "notes": ["Our DFT code projects the states on free atoms' orbitals, made orthogonal by Löwdin's method, and our own script averages over energy, so counts and shares are approximate.", "A shell's centre is the mean energy of the middle 80% of its filled states, over all its element's atoms, and its marks are the means around their 10% and 90% points. Its count includes its share of the bonds, so a formally empty shell has one too.", "Energies are from the valence-band top, and states are counted down to −12 eV, or −17 for Al 3p and P 3p. A shell may have gaps between its marks, so its centre is a mean and needn't be a level. Weight in a distant band can pull a mark far out, and the centre too.", "The shares of the highest filled and the lowest empty state are means over any states that are degenerate with them. Those within 0.3 eV can differ, since a flatter band nearby can outweigh that state.", "The remaining notes are on the crystal's structure and ground state.", "The gap in r²SCAN is typically 20 to 30% too narrow, by our tests."], "caution": "Some of these results are doubtful; see the notes after them.", "structure": {"cell": {"a": 5.48, "b": 13.667, "c": 5.753}, "sites": [["Na", "8j", 0.2295, 0.1781, 0], ["Cu", "4a", 0, 0, 0.25], ["Al", "4b", 0.5, 0, 0.25], ["P", "8j", 0.2373, 0.3968, 0]], "relaxed_in": "r²SCAN", "starting_structure": "a calculated one from the Alexandria database"}, "values": {"filled_shells": {"Cu 3d": {"electrons_per_atom": 9.8, "centre_eV": -2.63, "lower_mark_eV": -3.8, "upper_mark_eV": -1.2}, "Al 3p": {"electrons_per_atom": 2.0, "centre_eV": null, "lower_mark_eV": null, "upper_mark_eV": -1.9}, "P 3p": {"electrons_per_atom": 4.4, "centre_eV": -3.02, "lower_mark_eV": -5.5, "upper_mark_eV": -0.7}}, "shares_within_0.3_eV_of_the_valence_band_top_percent": {"P 3p": 68, "Cu 3d": 25, "Al 3p": 3, "the rest": 4}, "shares_within_0.3_eV_of_the_conduction_band_bottom_percent": {"Al 3p": 15, "P 3p": 8, "Cu 3d": 5, "the rest": 72}, "shares_of_the_highest_filled_state_percent": {"P 3p": 72, "Cu 3d": 24, "Al 3p": 2, "the rest": 2}, "shares_of_the_lowest_empty_state_percent": {"Al 3p": 13, "P 3p": 7, "Cu 3d": 6, "the rest": 75}}, "ground_state": {"method": "r²SCAN", "program": "our DFT code", "energy_above_hull_meV_per_atom": 0, "magnetic_order": "none"}, "notes_on_the_results": {"notes": ["Part of Al 3p lies far down, among the s bands, which pull its lower mark down to −11.1 eV, and can pull its centre too, which comes out at −6.15 eV, so neither is given as a value.", "The rest of the states lies in shells that aren't named, such as most elements' outer s, or in no orbital, as between the atoms. At the conduction-band bottom it is so large that the named shells are a poor description. Most metals' empty p shells aren't projected on, so their neighbours' counts and shares take in part of that weight."]}, "run_times": {"this_property": ["Our DFT code, r²SCAN single point with density of states (12 atoms, 5×5×5 k-mesh, 11×11×11 k-mesh for the density of states): 15 s on 16 vCPUs (AMD EPYC)."]}}